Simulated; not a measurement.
{"formula": "DyAg(C2O4)(SO4)·H2O", "space_group": "C2/m", "property": "large polarons", "method": {"name": "r²SCAN+rVV10, by Fröhlich's model and Feynman's solution of it, from the band masses, the Born charges and the vibrations at Γ, with the response to a field in r²SCAN", "program": "our DFT code", "known_error": "In our tests on six simple semiconductors and halides, the electrons' coupling lay within 20% of the value that follows from measurements in five (listed by Devreese, arXiv:cond-mat/0004497) and was half of it in CuCl (whose measured phonon we took from memory), and holes, edges of d or f bands and compounds of Pb, Bi or Po weren't tested; none of those tests used our PAW files with 4f in the core."}, "notes": ["With 4f held in the core, the band edges are those of the other electrons, and the real crystal may have a 4f level between them.", "Masses are in electron masses, at the polar phonons' energy from each band edge, and α is the Fröhlich coupling. The model leaves out short-range forces, which can trap a carrier whatever its α.", "Here k is in the reciprocal vectors of the cell that is given.", "The remaining notes are on the crystal's structure and ground state.", "Dy is calculated as trivalent, with its 4f electrons held in the core, so their moment and levels are left out. Its PAW file is pslibrary's, regenerated with an added f projector that was set by agreement with VASP.", "r²SCAN+rVV10 puts Cu's and Ag's filled d levels too high, so such a compound's gap is typically 0.8 to 1.5 eV too narrow, and can close."], "caution": "Some of these results are doubtful; see the notes after them.", "values": {"electron_frohlich_coupling": null, "electron_polaron_binding_meV": null, "electron_polaron_mass_m_e": null, "hole_frohlich_coupling": null, "hole_polaron_binding_meV": null, "hole_polaron_mass_m_e": null, "mean_longitudinal_polar_phonon_meV": null}, "structure": {"cell": {"a": 13.518, "b": 6.853, "c": 8.991, "beta": 116.37}, "sites": [["Ag", "4i", 0.0822, 0, 0.1675], ["Dy", "4i", 0.2443, 0, 0.7626], ["H", "4i", 0.3036, 0, 0.4815], ["H", "4i", 0.4169, 0, 0.642], ["C", "4g", 0, 0.3899, 0], ["C", "4i", 0.018, 0, 0.4303], ["S", "4i", 0.3286, 0, 0.2034], ["O", "4i", 0.0564, 0, 0.7162], ["O", "4i", 0.1199, 0, 0.4726], ["O", "4i", 0.2564, 0, 0.0222], ["O", "4i", 0.3366, 0, 0.6014], ["O", "4i", 0.4447, 0, 0.2394], ["O", "8j", 0.0901, 0.3081, 0.0889], ["O", "8j", 0.1985, 0.3267, 0.7216]], "relaxed_in": "r²SCAN+rVV10", "starting_structure": "a calculated one from the Materials Project"}, "ground_state": {"method": "r²SCAN+rVV10", "program": "our DFT code", "energy_above_hull_meV_per_atom": 53, "magnetic_order_without_4f_moments": "none"}, "notes_on_the_results": {"notes": ["A vibration at Γ is imaginary, at 235i cm⁻¹, so the crystal would distort. That vibration's kinetic energy is 76% H and 22% O.", "ε∞ is 2.86. What follows is for the undistorted crystal, and leaves out any vibration that stays imaginary with the long wave's own field. By the others, 1/ε∞ − 1/ε₀, as a mean over directions, is 0.198. The longitudinal polar modes that screen most lie between 20 and 151 meV. One mean stands for them only roughly. Of all this, only ε∞ counts as a value.", "Electrons, at the zone-boundary point k = (0.5, 0.5, −0.5): the conductivity mass is 6.1, and α uses ⟨√m⟩² = 7.9. Summed over the polar modes, α is 10.51, and with a mean phonon of 46 meV the length √(ħ/2mω) is 3.2 Å. The polaron is bound by 674 meV, and its mass is 3500. With the band's anisotropy, the coupling is taken to add to the polaron's mass as α = 13.95 would in a round band. By direction and band, the masses run from about 4.0 to 75 or more, so one mass stands for them only roughly. The polaron's binding and mass are unsure, since so strongly coupled a carrier may well trap itself and hop, which a large polaron's model doesn't describe. None of these numbers for the electrons counts as a value, since the crystal would distort.", "Holes, at Γ: the conductivity mass is 2.6, and α uses ⟨√m⟩² = 3.1. Summed over the polar modes, α is 6.72, and with a mean phonon of 45 meV the length √(ħ/2mω) is 5.2 Å. The polaron is bound by 348 meV, and its mass is 99. With the band's anisotropy, the coupling is taken to add to the polaron's mass as α = 8.25 would in a round band. By direction and band, the masses run from about 1.2 to 6.2 or more, so one mass stands for them only roughly. The polaron's binding and mass are unsure, since so strongly coupled a carrier may well trap itself and hop, which a large polaron's model doesn't describe. None of these numbers for the holes counts as a value, since the crystal would distort, and since in r²SCAN+rVV10 another valley at a point near k = (0.49, 0.5, −0.5), or a flat stretch of the band, lies within 0.05 eV of their edge, and the model leaves that out."]}, "run_times": {"this_property": ["Our DFT code, r²SCAN+rVV10 finite-difference Γ-point phonons with their ground state (32 atoms, 30 k-points): 67 min on 16 vCPUs (Intel Xeon).", "Our DFT code, r²SCAN DFPT permittivity and Born charges with their ground state (32 atoms, 30 k-points): 4.6 min on 16 vCPUs (Intel Xeon).", "Our DFT code, r²SCAN+rVV10 single point with band energies, 4 runs (32 atoms, 30 k-points): from 16 s (bands at 22 k-points) to 67 s (bands at 189 k-points) on 16 vCPUs (Intel Xeon), summing to 2.3 min.", "Together these used 20 vCPU-hours."]}}